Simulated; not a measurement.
{"formula": "Ti2GaN", "space_group": "R3m", "property": "orbital make-up of the electronic states", "method": {"name": "r²SCAN, with Löwdin's projections of the states", "program": "our DFT code", "known_error": "In our tests on 61 crystals, our DFT code and VASP agreed within 0.05 eV on a centre and 1 point on a share nine times in ten, but another choice of orbitals often changes a share by 10 to 60% of itself, and typically moves a centre by 0.1 eV, or by 0.3 for an early metal's d and 0.7 for a metal's p."}, "notes": ["Our DFT code projects the states on free atoms' orbitals, made orthogonal by Löwdin's method, and our own script averages over energy, so counts and shares are approximate.", "A shell's centre is the mean energy of the middle 80% of its filled states, over all its element's atoms, and its marks are the means around their 10% and 90% points. Its count includes its share of the bonds, so a formally empty shell has one too.", "What a shell has below the lowest energy that is counted, as in the 2s bands of N, O and F, is left out, so its count can be short.", "Energies are from the Fermi level, and states are counted down to −12 eV, or −17 for Ga 4s. A shell may have gaps between its marks, so its centre is a mean and needn't be a level. Weight in a distant band can pull a mark far out, and the centre too.", "Densities of states are of both spins, and are converged to about 5%, except beside narrow peaks and in dips. Those at the Fermi level are averaged over about 0.1 eV, so beside a steep edge they take in its tail.", "The rest of the states lies in shells that aren't named, such as most elements' outer s, or in no orbital, as between the atoms. Most metals' empty p shells aren't projected on, so their neighbours' counts and shares take in part of that weight."], "caution": "The crystal's structure or ground state is in some doubt; see the notes after the results.", "values": {"filled_shells": {"Ti 3d": {"electrons_per_atom": 2.7, "centre_eV": -2.51, "lower_mark_eV": -6.1, "upper_mark_eV": -0.3}, "Ga 4s": {"electrons_per_atom": 1.2, "centre_eV": -6.22, "lower_mark_eV": -9.2, "upper_mark_eV": -2.7}, "Ga 4p": {"electrons_per_atom": 2.3, "centre_eV": -2.96, "lower_mark_eV": -7.4, "upper_mark_eV": -1.0}, "N 2p": {"electrons_per_atom": 4.1, "centre_eV": -5.57, "lower_mark_eV": -6.8, "upper_mark_eV": -4.6}}, "states_at_the_fermi_level_per_eV_per_atom": 0.43, "mean_states_per_eV_per_atom_in_ranges_from_the_fermi_level": {"−1.5 to 0 eV": 0.53, "−0.3 to 0 eV": 0.5, "0 to 0.3 eV": 0.4, "0 to 1.5 eV": 0.57}, "shares_at_the_fermi_level_percent": {"Ti 3d": 85, "Ga 4p": 8, "N 2p": 2, "Ga 4s": 1, "the rest": 4}, "states_at_the_fermi_level_per_eV_per_atom_of_its_element": {"Ti 3d": 0.72, "Ga 4s": 0.014, "Ga 4p": 0.14, "N 2p": 0.032}}, "structure": {"cell": {"a": 2.984, "c": 20.091}, "sites": [["Ti", "3a", 0, 0, 0], ["Ti", "3a", 0, 0, 0.2178], ["Ga", "3a", 0, 0, 0.4416], ["N", "3a", 0, 0, 0.6099]], "relaxed_in": "r²SCAN", "starting_structure": "a calculated one from the Alexandria database"}, "ground_state": {"method": "r²SCAN", "program": "our DFT code", "energy_above_hull_meV_per_atom": 29, "magnetic_order": "none"}, "notes_on_the_results": {"notes": ["Within 1.5 eV of the Fermi level the density of states, per eV and atom and averaged over about 0.1 eV, is highest (1.05) at +1.45 eV. Within 1.5 eV of the Fermi level it is lowest (0.27) at −0.60 eV.", "The remaining notes are on the crystal's structure and ground state.", "The crystal lies 29 meV per atom above another structure of this formula, one from the Materials Project in space group P6_3/mmc."]}, "run_times": {"this_property": ["Our DFT code, r²SCAN single point with density of states (4 atoms, 14×14×14 k-mesh, 25×25×25 k-mesh for the density of states): 29 s on 16 vCPUs (Intel Xeon)."]}}